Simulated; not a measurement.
{"formula": "LaCoAl4Si2", "space_group": "P4/mmm", "property": "optical response and colour of a metal", "method": {"name": "r²SCAN", "program": "dft", "known_error": "In our tests on 21 metals, its reflectance near 633 nm missed the measured one by 4 percentage points in the median, but by 19 to 28 in copper, TiN and AuAl₂, and in an earlier test by 38 in VN."}, "notes": ["The spectrum is that of independent particles, without local fields or spin–orbit coupling. The free electrons' damping isn't calculated, but taken as 0.1 eV. The transitions between bands are smeared by 0.1 eV, and their lifetimes, which would smooth peaks and dips, are left out.", "A reflectance is a flat surface's at normal incidence, and the colour is that of its mirror reflection in daylight. They and ε are means over polarisations. The film is free-standing and has that mean ε, and the sunlight is AM1.5G. The sphere is far smaller than the wavelength, and a value for a range is a mean over photon energy.", "r²SCAN misplaces the f levels of La, so the transitions from or to them are unreliable.", "The lowest plasmon is taken as the first energy at which ε₁ rises through zero with an ε₂ under 2, or under 5 if that zero is sharp. The strongest peak of energy loss can lie far higher. Over 8 eV ε₁ often grazes zero, so the plasmon can be many eV wide, and another zero could have counted. Its energy hasn't been tested against measurement."], "structure": {"cell": {"a": 4.152, "c": 8.054}, "sites": [["La", "1a", 0, 0, 0], ["Co", "1b", 0, 0, 0.5], ["Al", "4i", 0, 0.5, 0.3411], ["Si", "2h", 0.5, 0.5, 0.1444]], "relaxed_in": "r²SCAN", "starting_structure": "a guess, made by putting other elements into another crystal's structure, and relaxing or resizing it with learned potentials"}, "values": {"unscreened_plasma_energy_of_free_electrons_eV": 3.38, "least_unscreened_plasma_energy_over_polarisations_eV": 2.94, "polarisation_of_plasmon_and_onset": "across c", "lowest_plasmon_eV": 15.58, "interband_onset_eV": null, "reflectance_percent": {"450 nm": 54, "550 nm": 53, "633 nm": 55, "650 nm": 55}, "permittivity_at_633_nm": {"ε1": 4.5, "ε2": 26}, "interband_ε2": {"0.5 eV": 29, "0.75 eV": 27, "1 eV": 29, "1.25 eV": 29, "1.5 eV": 28, "2 eV": 25, "3 eV": 19, "5 eV": 10}, "colour_CIELAB": {"L*": 78, "a*": -1, "b*": 0, "C*": 1}, "sunlight_absorbed_by_an_opaque_piece_percent": 44, "daylight_through_a_10_nm_film_percent": 18, "width_of_hyperbolic_range_eV": 0.0, "absorption_of_a_small_sphere_in_water_um2_per_um3": {"400 to 700 nm": 11, "700 to 1350 nm": 4.1}, "mean_interband_ε2_from_800_to_2500_nm": 28}, "ground_state": {"method": "r²SCAN", "program": "dft", "energy_above_hull_meV_per_atom": 0, "magnetic_order": "none"}, "notes_on_the_results": {"notes": ["The free electrons' plasma energy is 3.38 eV (3.6 across c and 2.9 along c). The plasmon is given for light polarised across c, where the crystal conducts best. That polarisation's ε₁ first rises through zero at 0.77 eV, but with an ε₂ of 25 that is too damped to count as a plasmon. The lowest zero that is sharp, or has little loss, is the plasmon at 15.58 eV.", "For light polarised across c, the ε₂ of the transitions between bands is already over 1 at 0.3 eV, the lowest energy that is looked at, so no onset is given. A clear window, in which it stays under 1 just above the plasmon, is looked for only where the plasmon lies under 5 eV.", "At 633 nm, depending on the polarisation, it reflects 51% across c and 61% along c, a contrast of 10 points.", "The absorption of a small sphere of it in water has no strong, clear peak between 0.5 and 5 eV, but rises to 49 μm² per μm³ by 5 eV. The sphere's plasmon needs ε₁ near −3.5 and a small ε₂.", "From 2.05 eV to 3.66 eV, ε₁ is negative for one polarisation and positive for another, and that is the widest of several such stretches. But to count as hyperbolic it has to be larger in size than ε₂ in both, and no such range is 0.05 eV wide. Within that stretch it comes nearest at 3.00 eV, where ε is 3.1 + 18i across c and −3.3 + 20i along c."]}, "run_times": {"this_property": ["r²SCAN single point with independent-particle optics (8 atoms, 432 k-points, 59 empty bands): 4.3 min on 4 vCPUs (AMD EPYC)."]}}